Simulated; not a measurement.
{"formula": "Y6BiP3S2", "space_group": "C2/m", "property": "electric field gradients and quadrupole couplings", "method": {"name": "r²SCAN", "program": "dft", "known_error": "In our tests on 74 crystals, 83 quadrupole couplings of various elements lay typically 10% from the measured ones, and within 25% four times in five, though small ones can be far off."}, "notes": ["The gradients are for atoms at rest. Vzz is the tensor's principal value of largest size. A coupling is the size of eQVzz/h, for the isotope's tabulated quadrupole moment Q (Stone, IAEA, INDC(NDS)-0833, 2021, and for Bi arXiv:2503.19488). A site's number counts its element's sites in the structure's order. The gradients are calculated with harder PAW data than usual, which can change the gradients at elements other than Bi by about a tenth.", "Spin–orbit coupling is left out, which can move the gradients at and beside Bi. In our tests it moved some heavy elements' by next to nothing, and Bi's in Bi₂Se₃ by over half."], "caution": "Some of these results are doubtful; see the notes after them.", "values": {"sites": {"Y1": {"Vzz_1e21_V_per_m2": 0.67, "asymmetry": 0.7}, "Y2": {"Vzz_1e21_V_per_m2": -5.4, "asymmetry": 0.03}, "Y3": {"Vzz_1e21_V_per_m2": 5.38, "asymmetry": 0.03}, "Bi": {"Vzz_1e21_V_per_m2": 3.5, "asymmetry": 0.86, "Vzz_axis": "at 78° to its shortest bond (to Y)", "isotope": "209Bi", "quadrupole_coupling_size_MHz": 35.7, "highest_NQR_line_MHz": 5.58}, "P1": {"Vzz_1e21_V_per_m2": 1.34, "asymmetry": 0.52}, "P2": {"Vzz_1e21_V_per_m2": -0.7, "asymmetry": 0.79}, "S": {"Vzz_1e21_V_per_m2": -0.75, "asymmetry": 0.17, "isotope": "33S", "quadrupole_coupling_size_MHz": 1.26, "highest_NQR_line_MHz": 0.634}}}, "structure": {"cell": {"a": 17.742, "b": 4.05, "c": 8.174, "beta": 103.79}, "sites": [["Y", "4i", 0.1653, 0, 0.5887], ["Y", "4i", 0.1749, 0, 0.0809], ["Y", "4i", 0.4989, 0, 0.271], ["Bi", "2a", 0, 0, 0], ["P", "2c", 0, 0, 0.5], ["P", "4i", 0.3339, 0, 0.1698], ["S", "4i", 0.3302, 0, 0.662]], "relaxed_in": "r²SCAN", "starting_structure": "a calculated one from the Alexandria database"}, "ground_state": {"method": "r²SCAN", "program": "dft", "energy_above_hull_meV_per_atom": 61, "magnetic_order": "none"}, "notes_on_the_results": {"notes": ["At Bi, a coarser mesh of k-points changes the gradient by 13%.", "By Löwdin's projections, Bi's p orbital along the axis of Vzz holds 1.32 electrons, and the two across it 1.30 each on average. These counts move charge from anions to cations, so they compare only between sites with like neighbours, and to about 0.03 electron. In our tests an imbalance of under 0.2 electron followed the gradient poorly.", "At Y1, Y2, Y3, P1, P2 and S, a coarser mesh of k-points may change the gradient by up to a quarter, or by 0.04 × 10²¹ V/m² where it is small.", "Where the asymmetry is near 1, Vzz's sign and axis say little."]}, "run_times": {"this_property": ["r²SCAN single point with electric field gradients, 2 runs (12 atoms, 800 eV cutoff): 22 s (288 k-points) and 40 s (756 k-points) on 16 vCPUs (AMD EPYC).", "r²SCAN single point (12 atoms, 288 k-points): 15 s on 16 vCPUs (Intel Xeon).", "Together these used 21 vCPU-minutes."]}}